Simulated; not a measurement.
{"formula": "VRh5In4", "space_group": "P4/mmm", "property": "plasma frequency and Fermi velocity", "method": {"name": "r²SCAN", "program": "The DFT code and BoltzTraP2 26.3.1", "known_error": "In our tests on 28 metals, its plasma frequencies missed the measured ones by 13% in the median and were mostly too high, most of all in the magnets Fe and FeSn, at 1.7 and 2.6 times the measured."}, "notes": ["BoltzTraP2 interpolated the bands from 5400 irreducible k-points. The sums over the Fermi surface are at 300 K, without spin–orbit coupling, averaged over magnetic domains. The plasma frequency is Drude's, unscreened. All electrons are taken to have one mean free path λ, which isn't calculated. Correlations that make electrons heavier are left out.", "These are the figures of the magnetic order that is given, and can change much with that order.", "The remaining notes are on the crystal's structure and ground state.", "r²SCAN can give a metal moments that are too large, or that the real one lacks, and can choose the wrong order."], "caution": "The crystal's structure or ground state is in some doubt; see the notes after the results.", "values": {"plasma_frequency_eV": 2.99, "rms_fermi_velocity_1e5_m_per_s": 3.17, "resistivity_times_mean_free_path_1e-16_ohm_m2": 20.2, "lowest_plasma_frequency_eV": 2.75, "highest_plasma_frequency_eV": 3.42, "resistivity_times_mean_free_path_along_best_axis_1e-16_ohm_m2": 17.3, "resistivity_times_mean_free_path_along_worst_axis_1e-16_ohm_m2": 22.0}, "structure": {"cell": {"a": 3.104, "c": 16.574}, "sites": [["V", "1a", 0, 0, 0], ["Rh", "1d", 0.5, 0.5, 0.5], ["Rh", "2h", 0.5, 0.5, 0.0853], ["Rh", "2h", 0.5, 0.5, 0.2944], ["In", "2g", 0, 0, 0.1925], ["In", "2g", 0, 0, 0.3976]], "relaxed_in": "r²SCAN", "starting_structure": "a calculated one from the Alexandria database"}, "ground_state": {"method": "r²SCAN", "program": "dft", "energy_above_hull_meV_per_atom": 25, "magnetic_order": "antiferromagnetic"}, "notes_on_the_results": {"notes": ["The plasma frequency is 2.75 eV in the ab plane and 3.42 along c, with a root mean square of 2.99. On their own k-mesh, these sums have 0.54 states per eV and atom at the Fermi level.", "The resistivity times λ is 22.0 × 10⁻¹⁶ Ω m² in the ab plane and 17.3 along c, with a harmonic mean of 20.2.", "The remaining notes are on the crystal's structure and ground state.", "In its magnetic order, a distortion strains the crystal by up to 0.3%, which is averaged out in the structure that is given."]}, "run_times": {"this_property": ["r²SCAN single point with band energies, 33 runs (20 atoms, 256 k-points, spin-polarised): from 54 s (bands at 54 k-points) to 4.4 min (bands at 338 k-points) on 16 vCPUs (AMD EPYC), summing to 58 min.", "BoltzTraP2, band interpolation and Boltzmann transport, 5 runs (20 atoms): from 5 s (24 bands, 54 irreducible k-points) to 60 s (26 bands, 2,035 irreducible k-points) on 4 vCPUs (AMD EPYC), summing to 86 s.", "BoltzTraP2, band interpolation and Boltzmann transport (20 atoms, 26 bands, 5,400 irreducible k-points): 1.8 min on 32 vCPUs (AMD EPYC).", "Together these used 17 vCPU-hours."]}}